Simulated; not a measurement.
{"formula": "Li2PO2N", "space_group": "Cmc2_1", "property": "electronic permittivity and Born charges", "method": {"name": "HSE06 perturbation theory, with the ions held, on the structure from r²SCAN", "program": "dft", "known_error": "In our tests of HSE06 on 19 crystals without moments, the electronic permittivity was typically 2% from the measured one, and at worst 35% too low."}, "notes": ["The indices and the reflectance, at normal incidence, hold well below the gap and above the vibrations, and the polarisability is by Clausius and Mossotti's relation. A single permittivity is a mean over directions, and the single index and the reflectance follow from the mean electronic permittivity. The principal indices are listed lowest first, and the birefringence is their spread.", "Tensors have x along a and y in the plane of a and b, and a Born tensor is that of the atom at its site's listed position, with a row for each direction of the field.", "The structure's stability wasn't tested in HSE06.", "The remaining notes are on the crystal's structure and ground state.", "The gap in r²SCAN is typically 20 to 30% too narrow, by our tests."], "structure": {"cell": {"a": 9.012, "b": 5.384, "c": 4.701}, "sites": [["Li", "8b", 0.1663, 0.1585, 0], ["P", "4a", 0, 0.3448, 0.498], ["O", "8b", 0.1397, 0.1931, 0.4158], ["N", "4a", 0, 0.385, 0.8423]], "relaxed_in": "r²SCAN", "starting_structure": "a calculated one from the Materials Project"}, "values": {"electronic_permittivity": 2.81, "refractive_index": 1.68, "principal_refractive_indices": [1.622, 1.664, 1.737], "birefringence": 0.115, "reflectance_below_the_gap": 0.064, "electronic_polarisability_Å3_per_formula_unit": 5.12, "electronic_permittivity_tensor": [[2.63, 0, 0], [0, 2.77, 0], [0, 0, 3.02]], "born_charges_e": [{"site": "Li", "mean": 1.06, "tensor": [[1.09, 0.06, -0.03], [-0.1, 1.05, 0.03], [0.02, -0.03, 1.02]]}, {"site": "P", "mean": 3.46, "tensor": [[2.91, 0, 0], [0, 3.41, 0.29], [0, -0.5, 4.08]]}, {"site": "O", "mean": -1.73, "tensor": [[-1.92, 0.45, 0.2], [0.56, -1.73, -0.2], [0.17, -0.04, -1.54]]}, {"site": "N", "mean": -2.12, "tensor": [[-1.26, 0, 0], [0, -2.05, -0.6], [0, -0.69, -3.04]]}]}, "ground_state": {"method": "r²SCAN", "program": "dft", "energy_above_hull_meV_per_atom": 0, "magnetic_order": "none"}, "run_times": {"this_property": ["HSE06 single point (12 atoms, 3×3×3 k-mesh): 7 s on 16 vCPUs (AMD EPYC).", "HSE06 DFPT permittivity and Born charges with their ground state (12 atoms, 3×3×3 k-mesh, further k-points of its own for the field's response): 20 s on 16 vCPUs (AMD EPYC).", "Together these used 7.2 vCPU-minutes."]}}